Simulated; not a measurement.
{"formula": "Na2PdIBr6", "space_group": "P1", "property": "refractive index and optical absorption", "method": {"name": "r²SCAN+rVV10 by independent particles, moved to HSE06's gap, without excitons, local fields, phonons or spin–orbit coupling", "program": "dft", "known_error": "We have no test on magnets, and in our tests on 54 other crystals with direct gaps over 1.2 eV, it missed the refractive index measured below the gap by 3% on average."}, "notes": ["Spin–orbit coupling, which is left out, may change the gap and this spectrum.", "The onsets share the error of HSE06's gap. In our one test on a magnet of a 4d or 5d metal HSE06's gap was about 2 eV wider than the measured one, and in 44 magnetic insulators of 3d metals it missed by 0.7 eV on average.", "The remaining notes are on the crystal's structure and ground state.", "Without a U, the gap in r²SCAN+rVV10 of a compound with moments on an open d shell can be several times too narrow.", "r²SCAN+rVV10 can choose the wrong magnetic order, or give one to a crystal that really has none."], "caution": "Some of these results are doubtful; see the notes after them.", "values": {"refractive_index_at_long_wavelengths": 2.4, "electronic_permittivity": 5.78, "refractive_index_at_589_nm": 2.79, "refractive_index_at_589_nm_by_polarisation": {"at 29° from b": 2.81, "at 26° from a": 2.47, "at 32° from c": 3.24}, "birefringence_at_long_wavelengths": 0.486, "birefringence_at_589_nm": 0.77, "abbe_number": null, "onset_of_direct_absorption_at_1_per_μm_eV": 1.5, "onset_above_band_gap_eV": 0.19, "onset_of_direct_absorption_at_10_per_μm_eV": 1.87, "direct_absorption_at_589_nm_per_μm": 17, "efficiency_of_an_ideal_solar_cell_0.5_μm_thick_by_direct_absorption_percent": 25.7}, "structure": {"cell": {"a": 6.89, "b": 7.298, "c": 7.976, "alpha": 106.29, "beta": 103.69, "gamma": 117.68}, "sites": [["Na", "1a", 0, 0, 0], ["Na", "1a", 0.3653, 0.9683, 0.5381], ["Pd", "1a", 0.0599, 0.3539, 0.5501], ["I", "1a", 0.5669, 0.3626, 0.052], ["Br", "1a", 0.1779, 0.7483, 0.7609], ["Br", "1a", 0.223, 0.4947, 0.3327], ["Br", "1a", 0.5209, 0.4881, 0.7641], ["Br", "1a", 0.6089, 0.2227, 0.3313], ["Br", "1a", 0.8847, 0.2044, 0.7614], ["Br", "1a", 0.9454, 0.9608, 0.3447]], "relaxed_in": "r²SCAN+rVV10", "starting_structure": "a calculated one from the Alexandria database"}, "ground_state": {"method": "r²SCAN+rVV10", "program": "dft", "energy_above_hull_meV_per_atom": 82, "magnetic_order": "antiferromagnetic", "kind_of_order_is_decided_in_this_method": false}, "notes_on_the_results": {"notes": ["Every transition is moved up by 0.76 eV, which makes the least direct gap 1.46 eV, as in HSE06. The band gap in HSE06 is 1.31 eV, and without phonons nothing is absorbed between the two.", "The transition across r²SCAN+rVV10's least direct gap is forbidden or nearly so: its Kane energy 2|p|²/m is under 0.01 eV. The first transition at that point whose mean Kane energy is 1 eV or more lies 3.04 eV higher.", "Some polarisation reaches 1 per μm at 1.48 eV, and each has done so by 1.60 eV. But they don't all reach it at once until 1.80 eV.", "Up to 8 eV, the mean ε₂, smoothed by 0.1 eV, has peaks of 5.7 at 2.8 eV, 7.7 at 4.5 eV and 0.72 at 6.3 eV.", "Light of 589 nm lies above the direct gap, so the index there is the real part of a complex one, which we haven't tested and which can change fast with the wavelength. The mean index doesn't rise from 656 nm to 486, where it is 2.99 and 2.54, so it has no Abbe number.", "Sunlight (AM1.5G) offers 35.6 mA/cm² above the band gap of 1.31 eV, of which a film 500 nm thick on a mirror, with no reflection at its front, absorbs 27.7 by direct transitions. With only the radiative loss of a perfect absorber with that gap, a film's efficiency would be 25.7%. That is as uncertain as the absorption near the edge.", "The shift exceeds the gap that it corrects, so the strength of the absorption near the edge is uncertain. Where that absorption is strong, the index is uncertain too, even at long wavelengths. In a magnet one shift for all transitions is crude, and those within an ion's own shell, which colour many such crystals, are missing. If p, d or f levels of I form a band edge, spin–orbit coupling mixes them, which can brighten a weak or forbidden transition, though not one that parity forbids, and can shrink the spread between polarisations.", "The remaining notes are on the crystal's structure and ground state.", "The magnetic order is undecided, since the lowest states are too close to rank with confidence."]}, "run_times": {"this_property": ["HSE06 single point with band energies (20 atoms, 18 k-points, bands at 6 k-points, spin-polarised): 39 s on 32 vCPUs (AMD EPYC).", "r²SCAN+rVV10 single point with independent-particle optics (20 atoms, 90 k-points, 212 bands, k·p interpolation between the k-points, spin-polarised): 5.3 min on 16 vCPUs (Intel Xeon).", "r²SCAN+rVV10 single point with independent-particle optics (20 atoms, 90 k-points, 1 k-point for the optics, 42 empty bands, spin-polarised): 3.4 min on 16 vCPUs (Intel Xeon).", "Together these used 2.7 vCPU-hours."]}}